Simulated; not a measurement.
{"formula": "NiCO4", "space_group": "P2_1", "property": "effective masses", "method": {"name": "r²SCAN+U without spin–orbit coupling or phonons, as the bare bands' conductivity masses, averaged over each edge's carriers at 300 K", "program": "The DFT code and BoltzTraP2 26.3.1"}, "notes": ["A carrier's mass is the harmonic mean over directions.", "The distance to the next band is the least at one k-point, among the states within 0.1 eV of the edge.", "A density-of-states mass is that of one band with both spins which would hold as many carriers.", "The moments are held in their order, which a real crystal may have lost at 300 K. Another order, even of nearly the same energy, can halve or double a heavy mass.", "Values are capped at 50 mₑ. A heavier mass is only rough, and the interpolation's noise can make it far too light.", "These masses can depend strongly on the U, and with the same U two codes differed by a quarter in one of our tests. Real carriers in such a crystal may hop as small polarons, which are left out.", "Coordinates of k are in the reciprocal axes of the conventional cell.", "The remaining notes are on the crystal's structure and ground state.", "In our tests on oxides, the gap in r²SCAN with a U missed measured ones by 0.5 eV on average, and was about as often too wide as too narrow.", "r²SCAN+U can choose the wrong magnetic order, or give one to a crystal that really has none."], "caution": "Some of these results are doubtful; see the notes after them.", "values": {"electron_mass_mₑ": 8.6, "electron_masses_by_direction_mₑ": {"along a": 3.0, "along b": "over 50", "along c": "over 50"}, "electron_density_of_states_mass_mₑ": 8.2, "effective_density_of_conduction_states_at_300_K_per_cm3": 5.9e+20, "conduction_bottom_at": "Γ", "distance_to_the_next_conduction_band_of_its_spin_eV": 0.0, "distance_to_the_conduction_bottom_of_the_other_spin_eV": 1.54, "hole_mass_mₑ": 11, "hole_masses_by_direction_mₑ": {"at 17° from [10−1]": 7.8, "along b": 13, "at 35° from the normal to the bc plane": 17}, "hole_density_of_states_mass_mₑ": 14, "effective_density_of_valence_states_at_300_K_per_cm3": 1.3e+21, "valence_top_at": "near k = (0.05, 0.04, 0.13)", "distance_to_the_next_valence_band_of_its_spin_eV": 0.0, "distance_to_the_valence_top_of_the_other_spin_eV": 0.01}, "structure": {"cell": {"a": 3.093, "b": 8.851, "c": 9.189, "beta": 90.71}, "sites": [["Ni", "2a", 0.109, 0, 0.3778], ["Ni", "2a", 0.1116, 0.8595, 0.8722], ["C", "2a", 0.3029, 0.3209, 0.4055], ["C", "2a", 0.3064, 0.5303, 0.9024], ["O", "2a", 0.0515, 0.7164, 0.2334], ["O", "2a", 0.1187, 0.2068, 0.4572], ["O", "2a", 0.1302, 0.6488, 0.946], ["O", "2a", 0.1356, 0.0982, 0.7537], ["O", "2a", 0.3783, 0.4195, 0.9931], ["O", "2a", 0.3791, 0.4373, 0.4884], ["O", "2a", 0.3902, 0.3306, 0.268], ["O", "2a", 0.391, 0.5068, 0.7654]], "relaxed_in": "r²SCAN+U (U = 2.4 eV on Ni)", "starting_structure": "a calculated one from the Alexandria database"}, "ground_state": {"method": "r²SCAN+U", "program": "dft", "energy_above_hull_meV_per_atom": 106, "magnetic_order": "ferrimagnetic"}, "notes_on_the_results": {"notes": ["Electrons, whose edge lies at Γ: 3.05 mₑ along a, 82 along b and 140 along c, with a harmonic mean of 8.64. Their density-of-states mass, that of one band with both spins which would hold as many carriers as all their valleys do, is 8.25 mₑ. At the edge's own wavevector, the next band of its spin lies 0.02 eV higher. Among the states within 0.1 eV of the edge, that vertical distance falls to zero. The other spin's edge lies about 1.54 eV higher.", "HSE06 puts the valence top at Γ, so the holes' masses may differ from these.", "The gap of these bands, 1.95 eV, is well under HSE06's, 3.48, but HSE06 can overstate the gaps of such compounds, so either may be the nearer.", "The remaining notes are on the crystal's structure and ground state.", "The crystal's relaxation began in space group P2_1/c with 24 atoms in the primitive cell, and didn't keep that symmetry.", "The crystal holds O₂ or O₃ units that are hardly reduced. They gain from oxygen's fitted energy without having reacted, so it looks more stable than it is."], "on_the_method": {"known_error": "We have no test on magnets or on bands as narrow as its electrons' and holes', whose masses depend strongly on the functional and the U, and whose real carriers often hop as small polarons."}}, "run_times": {"this_property": ["r²SCAN+U single point with band energies, 6 runs (24 atoms, 144 k-points, spin-polarised): from 37 s (bands at 1 k-point) to 2.0 min (bands at 320 k-points) on 16 vCPUs (AMD EPYC), summing to 8.1 min.", "BoltzTraP2, band interpolation and Boltzmann transport (24 atoms, 13 bands, 374 irreducible k-points): 8 s on 4 vCPUs (AMD EPYC).", "Together these used 2.2 vCPU-hours."]}}